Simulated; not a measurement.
{"formula": "C6H5NO4S", "space_group": "P2_1/c", "property": "relaxed structure and formation energy", "method": {"name": "r²SCAN+rVV10", "program": "dft", "known_error": "On molecular and organic crystals with hydrogen in our tests, none with a Hubbard U, it put 14 formation energies 0.1 eV per atom below their measured enthalpies, and made volumes 5% too small, on average. Its competing phases and elements may have used any of our builds. Put on one zero, their energies agreed within 0.13 meV per atom in nine of ten, but about one magnetic run in fifty ended in another state."}, "notes": ["The hull is built from a list of measured and predicted phases of these elements, in the same method. Most of those were relaxed by a learned potential and then loosely by DFT, which in a few left the potential's cell as it was.", "The formation energy leaves out zero-point energy, which matters with so much hydrogen.", "The cohesive energy is relative to free atoms, and not to free molecules.", "An organic compound can lie far above the hull and still keep, since its bonds change only over high barriers.", "The groups are judged by their atoms' distances, and leave out bonds to metals.", "A label such as C1 counts that element's sites, in the structure's order.", "The formation energy is relative to graphite, H₂ molecules, O₂ molecules, N₂ molecules and orthorhombic S₈.", "Our list of phases has no other structure of this formula, so none was compared.", "In a crystal of molecules, the gap in r²SCAN+rVV10 was typically 35 to 45% narrower than by G₀W₀ in our tests."], "values": {"formation_energy_eV_per_atom": -0.298, "energy_above_hull_meV_per_atom": 391, "cohesive_energy_eV_per_atom": 4.84, "band_gap_eV": 2.59, "gap_is_direct": true, "least_direct_gap_eV": 2.59, "density_g_per_cm3": 1.76, "volume_Å3_per_atom": 10.41, "magnetic_order": "none", "covalent_groups_of_non_metals_per_formula_unit": {"C6H5NO4S": 1}, "dimensions_of_bonding": 0, "is_polar": false, "nearest_neighbours_Å": {"H–O": 1.01, "C–H": 1.08, "C–O": 1.23, "O–N": 1.24, "C–C": 1.38, "C–S": 1.7}, "neighbours": {"C1": "1 H at 1.08 Å and 2 C at 1.38 and 1.41 Å (C–C–C 113°)", "C2": "3 C (1 at 1.39, 1 at 1.41 and 1 at 1.49 Å)", "C3": "1 H at 1.08 Å, 1 C at 1.38 Å and 1 S at 1.70 Å (C–C–S 113°)", "C4": "2 O at 1.23 and 1.31 Å (124° apart) and 1 C at 1.51 Å", "C5": "1 C at 1.39 Å, 1 N at 1.40 Å (C–C–N 128°) and 1 S at 1.72 Å", "C6": "2 H at 1.09 Å (107° apart) and 2 C at 1.49 and 1.51 Å (C–C–C 112°)", "H1, H3, H4 and H5": "1 C at 1.08 to 1.09 Å", "H2": "1 O at 1.01 Å, facing 1 O at 1.60 Å (O–H···O 178°)", "O1": "1 C at 1.23 Å", "O2": "1 H at 1.01 Å and 1 C at 1.31 Å", "O3 and O4": "1 N at 1.24 Å", "N": "2 O at 1.24 Å (123° apart) and 1 C at 1.40 Å", "S": "2 C at 1.70 and 1.72 Å (90° apart)"}, "lowest_mixture_of_other_formulas": [{"formula": "NH4HCO3", "space_group": "Pccn", "share_of_atoms": 0.588, "formation_energy_eV_per_atom": -0.965, "structure_is_from": "the Materials Project"}, {"formula": "C", "share_of_atoms": 0.265}, {"formula": "CO2", "space_group": "Pa-3", "share_of_atoms": 0.088, "formation_energy_eV_per_atom": -1.384, "structure_is_from": "the Materials Project"}, {"formula": "S", "share_of_atoms": 0.059}], "energy_above_that_mixture_meV_per_atom": 391}, "measured": ["Measured at 190 K: a = 4.673 Å, b = 5.825 Å, c = 27.492 Å and β = 92.95° (Personal communication to COD, 2021; COD 3500117). The relaxed volume is 5.3% smaller. In the measured cell, the relaxed fractional coordinates put every atom but H within 0.17 Å of its measured place, and every H within 0.32 Å. A measured place of H is often rough, above all where it was found with X-rays, which hardly see H and put it too near the atom that it is bonded to.", "Measured: volume 10.99 Å³/atom (190 K, diffraction)."], "structure": {"cell": {"a": 4.637, "b": 5.701, "c": 26.866, "beta": 94.94}, "sites": [["C", "4e", 0.0484, 0.1604, 0.3713], ["C", "4e", 0.1444, 0.02, 0.6183], ["C", "4e", 0.1526, 0.1398, 0.325], ["C", "4e", 0.1559, 0.2536, 0.0392], ["C", "4e", 0.1801, 0.1723, 0.6586], ["C", "4e", 0.2808, 0.0447, 0.5703], ["H", "4e", 0.1096, 0.1971, 0.8966], ["H", "4e", 0.2068, 0.0686, 0.9818], ["H", "4e", 0.2513, 0.6157, 0.0481], ["H", "4e", 0.305, 0.2545, 0.3088], ["H", "4e", 0.514, 0.0745, 0.5762], ["O", "4e", 0.0613, 0.6461, 0.4508], ["O", "4e", 0.2982, 0.2084, 1.0001], ["O", "4e", 0.3744, 0.0231, 0.2042], ["O", "4e", 0.4773, 0.0597, 0.1269], ["N", "4e", 0.3532, 0.1258, 0.1633], ["S", "4e", 0.0156, 0.5957, 0.7924]], "relaxed_in": "r²SCAN+rVV10", "before_relaxation": {"source": "a measured one from the Crystallography Open Database", "space_group": "P2_1/c", "cell": {"a": 4.673, "b": 5.825, "c": 27.492, "beta": 92.95}, "sites": [["C", "4e", 0.0472, 0.1332, 0.3702], ["C", "4e", 0.1472, 0.0456, 0.6192], ["C", "4e", 0.1474, 0.1152, 0.3243], ["C", "4e", 0.1583, 0.2425, 0.0403], ["C", "4e", 0.182, 0.1898, 0.6586], ["C", "4e", 0.2859, 0.0676, 0.5716], ["H", "4e", 0.1017, 0.248, 0.8925], ["H", "4e", 0.226, 0.086, 0.9866], ["H", "4e", 0.2656, 0.5794, 0.0536], ["H", "4e", 0.2794, 0.2204, 0.3115], ["H", "4e", 0.4931, 0.0974, 0.5778], ["O", "4e", 0.046, 0.6288, 0.4488], ["O", "4e", 0.2892, 0.2138, 0.9996], ["O", "4e", 0.3749, 0.014, 0.203], ["O", "4e", 0.4806, 0.0452, 0.1273], ["N", "4e", 0.3558, 0.111, 0.1631], ["S", "4e", 0.0118, 0.6142, 0.7927]]}}, "notes_on_the_results": {"notes": ["DFT reaches this structure both by itself and after a learned potential has taken the relaxation's first steps. No distortion of lower symmetry was looked for, except any that an order of spins or orbitals brings, so the crystal may be unstable against one.", "Its volume ends 5% smaller than in the measured structure from which it began. The calculation leaves out thermal and zero-point expansion.", "The strongest bonds, judged by their lengths, form separate C₆H₅O₄NS groups, and the shortest contact between those is H–O at 1.60 Å. Between atoms other than H it is O–O at 2.61 Å.", "No moments survive from a start with parallel spins.", "The band gap is direct, at the zone-boundary point k = (0.5, 0, 0). Here k is in the reciprocal axes of the conventional cell."]}, "run_times": {"relaxation_and_ground_state": ["The learned potential PET-MAD, first guess at the structure, which DFT may not use (68 atoms): 29 s on 4 vCPUs (Intel Xeon).", "r²SCAN+rVV10 single point, 2 runs (68 atoms, 18 k-points, spin-polarised): 12 to 21 s each on 16 vCPUs (AMD EPYC).", "r²SCAN+rVV10 relaxation, 5 runs (68 atoms): from 11 s (18 k-points, 2 steps) to 43 s (18 k-points, 12 steps) on 16 vCPUs (AMD EPYC), summing to 2.1 min.", "r²SCAN+rVV10 single point with band energies, 2 runs (68 atoms, 18 k-points): 18 s (bands at 52 k-points) and 22 s (bands at 49 k-points) on 16 vCPUs (AMD EPYC).", "Together these used 54 vCPU-minutes."]}}